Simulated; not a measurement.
{"formula": "Ta2Ir2InSb", "space_group": "I-42d", "property": "Bader charges", "method": {"name": "r²SCAN, with Bader's analysis of the density", "program": "our DFT code", "known_error": "In our tests on over 100 crystals, our DFT code's and VASP's mean charges of an element differed by 0.01 e in the median, and by about 0.3 e at most, in perchlorates, where our DFT code's match a calculation with all the electrons."}, "notes": ["A Bader charge is not an oxidation state: in a salt it's usually smaller, and in an alloy it also counts how the atoms share the space.", "Our own script averages the atoms' charges, and gives any maximum of the density on a bond between two like atoms of a non-metal or metalloid to those atoms.", "The values leave out spin–orbit coupling.", "The remaining notes are on the crystal's structure and ground state.", "In an intermetallic compound, boride, carbide or silicide of a transition metal, the gap in r²SCAN can be too wide as well as too narrow."], "structure": {"cell": {"a": 6.189, "c": 12.402}, "sites": [["Ta", "8c", 0, 0, 0.2462], ["Ir", "8d", 0.2588, 0.25, 0.125], ["In", "4a", 0, 0, 0], ["Sb", "4b", 0, 0, 0.5]], "relaxed_in": "r²SCAN", "starting_structure": "a calculated one from the Open Quantum Materials Database"}, "values": {"mean_charges_e": {"Ta": 1.5, "Ir": -1.8, "In": 0.37, "Sb": 0.23}, "mean_basin_volumes_Å3": {"Ta": 15.5, "Ir": 24.2, "In": 18.4, "Sb": 20.9}}, "ground_state": {"method": "r²SCAN", "program": "our DFT code", "energy_above_hull_meV_per_atom": 0, "magnetic_order": "none"}, "run_times": {"this_property": ["Our DFT code, r²SCAN single point with Bader charges (12 atoms, 144 k-points): 47 s on 4 vCPUs (AMD EPYC)."]}}